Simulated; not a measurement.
{"formula": "BaGa2O4", "space_group": "P6_322", "property": "surface energy and band edges", "of": {"face": "(1 0 -1 0)", "terminations": ["Ba2O2, with Ga2O3 at 1.53 Å beneath it as cut", "Ga2O3, with Ga2O3 at 1.54 Å beneath it as cut"]}, "method": {"name": "r²SCAN on a slab, with HSE06 for the band edges that are marked so", "program": "dft", "known_error": "In our tests on ten faces, ionisation energies were on average 0.4 eV off in HSE06 and 0.8 in r²SCAN, and up to 1.1 and 1.7 too low (MgO), and seven faces' affinities 0.3 and 0.4 eV off on average, and up to 0.9 and 1.2; the surface energy is untested."}, "notes": ["The band edges are the crystal's own, and leave out the face's states in the gap, which either side may hold.", "The cut breaks 14.4 Ba–O (2.88 to 3.07 Å) and 4.1 Ga–O (1.83 Å) bonds per nm², for the two new faces together.", "The slab's two sides differ, so its energy and stress are their means, and any pair of numbers is in the order of the terminations.", "The slab is bare and stoichiometric. A learned potential (PET-OMat) chose its cut and starting positions, from which r²SCAN relaxed it, with its middle held. A reconstruction may have been missed.", "The remaining notes are on the crystal's structure and ground state.", "The gap in r²SCAN is typically 20 to 30% too narrow, by our tests."], "caution": "Some of these results are doubtful; see the notes after them.", "values": {"mean_surface_energy_J_per_m2": null, "ionisation_energy_eV": [5.44, 7.15], "electron_affinity_eV": [1.73, 3.43], "ionisation_energy_hse06_eV": [6.21, 7.86], "electron_affinity_hse06_eV": [1.4, 3.05], "filled_surface_states_above_valence_top_eV": 1.15, "mean_tensile_surface_stress_averaged_over_directions_N_per_m": 0.1, "outer_atoms_move_out_from_slab_middle_A": [{"Ba": {"least": -0.36, "greatest": -0.23}, "O": -0.04}, {"Ga": -0.39, "O": {"least": -0.47, "greatest": 0.02}}]}, "structure": {"cell": {"a": 5.311, "c": 9.127}, "sites": [["Ba", "2b", 0, 0, 0.25], ["Ga", "4f", "1/3", "2/3", 0.0502], ["O", "2c", "1/3", "2/3", 0.25], ["O", "6g", 0.3314, 0, 0]], "relaxed_in": "r²SCAN", "starting_structure": "a calculated one from the Open Quantum Materials Database", "slab": {"atoms": 70, "thickness_A": 23.0, "surface_cell": {"a": 5.31, "b": 9.13, "gamma": 90.0}}}, "ground_state": {"method": "r²SCAN", "program": "dft", "energy_above_hull_meV_per_atom": 29, "magnetic_order": "none"}, "notes_on_the_results": {"notes": ["Relaxed in a learned potential, the crystal would itself distort in this face's cell. That may have lowered the surface energy by up to 0.14 J/m², so it isn't given as a value. The slab's free planes may have distorted too, so its other values are less sure.", "The remaining notes are on the crystal's structure and ground state.", "The crystal lies 29 meV per atom above another structure of this formula, one built by analogy with a form of BaFe₂O₄, in space group Cmc2_1."]}, "run_times": {"this_property": ["The learned potential PET-OMat, first guess at the structure, which DFT may not use (14 atoms): 8 s on 4 vCPUs (Intel Xeon).", "The learned potential PET-OMat, screening and relaxations of candidate slabs, 3 runs (at most 128 atoms): from 3.3 min (1 face) to 19 min (14 faces) on 16 vCPUs, summing to 28 min.", "r²SCAN single point, 9 runs (cell with vacuum): from 11 s (42 atoms, 16 k-points) to 2.0 min (168 atoms, 4 k-points) on 16 vCPUs, summing to 5.3 min.", "r²SCAN single point, 6 runs: from 9 s (14 atoms, 48 k-points) to 42 s (42 atoms, 6 k-points, cell with vacuum) on 4 vCPUs (Intel Xeon), summing to 2.8 min.", "r²SCAN relaxation in a fixed cell, 8 runs (cell with vacuum): from 14 s (28 atoms, 16 k-points, 4 steps) to 4.5 min (168 atoms, 4 k-points, 8 steps) on 16 vCPUs, summing to 11 min.", "r²SCAN single point with band energies, 4 runs (cell with vacuum): from 18 s (42 atoms, 16 k-points, bands at 14 k-points) to 5.4 min (168 atoms, 4 k-points, bands at 12 k-points) on 16 vCPUs, summing to 8.4 min.", "r²SCAN single point with band energies, 2 runs (14 atoms, bands at 1 k-point): 9 s (32 k-points) and 9 s (48 k-points) on 4 vCPUs (Intel Xeon).", "HSE06 single point with band energies (14 atoms, 32 k-points, bands at 1 k-point): 10 s on 16 vCPUs (AMD EPYC).", "HSE06 single point, 2 runs (cell with vacuum): 31 s (28 atoms, 9 k-points) and 96 s (42 atoms, 6 k-points) on 16 vCPUs (Intel Xeon).", "Together these used 15 vCPU-hours.", "These runs were for 4 cuts of its faces together."]}}